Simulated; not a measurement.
{"material": "Fm-3m ZrC(100) on Fd-3m LiZn(100)", "family": "joints between two conductors", "design": {"substrate": "LiZn", "film": "ZrC", "fit": 1}, "method": "One abrupt interface between two stoichiometric slabs in vacuum, at 0 K, with the film strained to the substrate. Indices are on the axes of each space group's standard setting. Each crystal was relaxed beforehand in r²SCAN+rVV10 in VASP. The learned potential PET-MAD ranked its faces and endings, and with D3 chose the arrangement, and but for magnetic metals and some other magnets set the film's thinning and inner displacements and each slab's far face, which DFT holds as they are. r²SCAN+rVV10 in our DFT code (PAW, 480 eV, dipole correction) relaxed up to 6 Å on each side of the interface, and the same atoms of each slab alone, for up to three pairs of endings. The values are those of the pair with the highest work of separation less the cost of its two cuts, which is the potential's less what the bare slabs gain in DFT.", "check_against_measurements": {"summary": "The works were compared with published values for 30 pairs. The 6 pairs of solid elements, whose values rest on estimated surface energies, were 0.27 J/m² off (root mean square), but the 24 of a metal on a carbide, nitride or boride, mostly measured as liquid drops and then raised by 28% (the median by which the solid metals' calculated surface energies exceed their liquids' measured surface tensions), were 1.3 J/m² too high on average, and their differences hardly beat predicting none (1.15 against 1.26 J/m²). The work functions of 41 faces, nearly all of elements, were 0.31 eV off, and 0.11 eV too low on average. Works between other compounds, and the distance, are unchecked. About a fifth of the library was added after this comparison: most of its magnets, ordered alloys and semimetals, every crystal of over 24 atoms, and those with Pr, Nd or a noble gas.", "properties": {"work of separation": {"bar": "missed, with an error in a change of 1.18 J/m², against a bar of 0.45 and 1.44 for predicting no change", "least_change_taken_as_resolved": "1.45 J/m²"}, "contact potential": {"bar": "missed, with an error in a change of 0.41 eV, against a bar of 0.30 and 0.82 for predicting no change", "least_change_taken_as_resolved": "0.45 eV"}}}, "warnings": ["Nothing tests how far the two crystals would react in time, or whether this interface could be grown. Other faces, endings or oxygen contents can give very different values."], "substrate": {"formula": "LiZn", "space_group": "Fd-3m", "lattice_lengths_A": [6.076, 6.076, 6.076], "face": "(100)", "cells_in_the_ending": 1, "outer_planes_before_relaxing": "LiZn, LiZn at 1.5 Å", "on_the_relaxed_bare_face": "each element's outermost atom lies at a depth of 0.0 Å for Li and 0.5 Å for Zn", "bare_work_function_eV": 3.35}, "film": {"formula": "ZrC", "space_group": "Fm-3m", "lattice_lengths_A": [4.705, 4.705, 4.705], "face": "(100)", "cells_in_the_ending": 1, "outer_planes_before_relaxing": "ZrC, ZrC at 2.4 Å", "on_the_relaxed_bare_face": "each element's outermost atom lies at a depth of 0.0 Å for C and 0.1 Å for Zr", "note": "The lattice lengths are the unstrained crystal's, and the bare levels the strained film's.", "bare_work_function_eV": 4.2}, "fit": "8 cells of ZrC(100) on 5 of LiZn(100), with [010] along [01-3], in 92.3 Å² and 160 atoms; the film is strained by +2.1% and +2.1% in the plane and −0.7% along its normal", "values": {"work_of_separation_J_per_m2": 1.82, "shortest_distance_across_A": 1.99, "contact_potential_eV": 0.85}, "standard_errors": {}, "definitions": {"work_of_separation_J_per_m2": "The energy to part the interface into two relaxed slabs, with the film still strained.", "shortest_distance_across_A": "The shortest distance between an atom of the substrate and one of the film.", "contact_potential_eV": "The film's work function less the substrate's, on the bare faces that join."}, "search": ["the learned potential PET-MAD, with D3's dispersion, relaxed 32 placings, and has a work of separation of 1.99 J/m² for this one", "LiZn ends, before relaxing and in one cell of its face, in LiZn, LiZn at 1.5 Å", "ZrC ends, before relaxing and in one cell of its face, in ZrC, ZrC at 2.4 Å"], "other_endings": [], "bonding": "shortest distance across 1.99 Å (C–Zn, the film's atom first); contacts within 1.17 times their covalent radii and 0.7 Å of both atoms' shortest: C–Zn 4.3 per nm² at 1.99–2.09 Å, C–Li 4.3 per nm² at 2.07–2.09 Å, Zr–Zn 1.1 per nm² at 2.91 Å, Zr–Li 1.1 per nm² at 2.96 Å", "structure": {"cell_A": [[4.297, 8.593, 0.0], [-8.593, 4.297, 0.0], [0.0, 0.0, 35.84]], "symbols": "Li Zn Li Zn Li Zn Li Zn Li Zn Li Zn Li Zn Li Zn Li Zn Li Zn Li Zn Li Zn Li Zn Li Zn Li Zn Li Zn Li Zn Li Zn Li Zn Li Zn Li Zn Li Zn Li Zn Li Zn Li Zn Li Zn Li Zn Li Zn Li Zn Li Zn Li Zn Li Zn Li Zn Li Zn Li Zn Li Zn Li Zn Li Zn Li Zn Li Zn Zr C Zr C Zr C Zr C Zr C Zr C Zr C Zr C Zr C Zr C Zr C Zr C Zr C Zr C Zr C Zr C Zr C Zr C Zr C Zr C Zr C Zr C Zr C Zr C Zr C Zr C Zr C Zr C Zr C Zr C Zr C Zr C Zr C Zr C Zr C Zr C Zr C Zr C Zr C Zr C", "substrate_atoms": 80, "positions_from_the_learned_potential_A": [[-2.15, 4.3, 6.71], [-4.3, 6.45, 7.15], [-2.15, 6.45, 8.55], [-4.3, 4.3, 8.45], [-4.3, 6.45, 10.05], [-2.15, 4.3, 9.97], [-4.3, 4.3, 11.48], [-2.15, 6.45, 11.49], [-2.2, 4.34, 12.96], [-4.25, 6.43, 13.0], [-2.05, 6.51, 14.44], [-4.41, 4.21, 14.5], [-3.95, 6.24, 16.08], [-2.25, 4.26, 15.74], [-4.3, 3.61, 17.79], [-2.06, 7.41, 17.9], [-2.15, 8.6, 6.71], [-4.3, 10.74, 7.15], [-2.15, 10.74, 8.55], [-4.3, 8.59, 8.45], [-4.3, 10.74, 10.05], [-2.15, 8.59, 9.97], [-4.3, 8.59, 11.48], [-2.15, 10.74, 11.49], [-2.13, 8.66, 13.02], [-4.35, 10.76, 13.0], [-2.34, 10.86, 14.59], [-4.3, 8.6, 14.45], [-4.65, 10.97, 16.09], [-2.05, 8.68, 15.89], [-4.29, 8.61, 17.03], [-2.71, 10.74, 17.76], [-6.45, 4.3, 6.71], [-0.01, 2.15, 7.15], [-6.45, 6.45, 8.55], [-0.0, 0.0, 8.45], [-0.0, 2.15, 10.05], [-6.44, 4.3, 9.97], [-8.59, 4.3, 11.48], [-6.45, 6.45, 11.49], [-6.44, 4.29, 12.95], [0.06, 2.17, 13.0], [-6.26, 6.32, 14.58], [-8.48, 4.39, 14.5], [0.19, 2.34, 15.92], [-6.45, 4.3, 16.29], [-0.01, 0.69, 17.79], [-5.89, 6.47, 17.76], [2.15, 4.3, 6.71], [-0.01, 6.45, 7.15], [2.15, 6.45, 8.55], [-0.0, 4.3, 8.45], [-0.0, 6.45, 10.05], [2.15, 4.3, 9.97], [0.0, 4.3, 11.48], [2.15, 6.45, 11.49], [-6.47, 8.53, 13.03], [0.0, 6.44, 12.93], [2.05, 6.37, 14.45], [-0.06, 4.37, 14.44], [-0.0, 6.45, 16.2], [2.06, 4.19, 15.9], [-0.86, 4.39, 17.82], [2.04, 5.49, 17.9], [2.15, 8.6, 6.71], [-0.01, 10.74, 7.15], [-2.15, 2.15, 8.55], [-0.0, 8.59, 8.45], [-4.3, 2.15, 10.05], [2.15, 8.59, 9.97], [0.0, 8.59, 11.48], [-2.15, 2.15, 11.49], [2.2, 8.55, 12.96], [-0.07, 10.73, 13.0], [-2.15, 2.15, 14.29], [0.05, 8.52, 14.43], [-0.2, 10.54, 15.93], [2.24, 8.64, 15.73], [0.88, 8.5, 17.82], [-2.16, 2.16, 16.95], [-4.3, 8.59, 29.06], [-2.15, 7.52, 29.13], [-2.15, 7.52, 26.79], [-4.3, 8.59, 26.83], [-4.3, 8.6, 24.49], [-2.15, 7.52, 24.49], [-2.15, 7.52, 22.17], [-4.3, 8.59, 22.11], [-4.3, 8.6, 19.92], [-2.15, 7.51, 19.88], [-6.45, 4.3, 29.06], [-4.3, 3.22, 29.13], [-4.3, 3.23, 26.79], [-6.45, 4.3, 26.83], [-6.45, 4.3, 24.49], [-4.3, 3.22, 24.49], [-4.3, 3.23, 22.17], [-6.45, 4.3, 22.13], [-6.45, 4.3, 19.89], [-4.29, 3.25, 19.84], [-3.23, 5.37, 29.06], [-1.08, 4.29, 29.13], [-1.08, 4.3, 26.79], [-3.23, 5.37, 26.83], [-3.22, 5.37, 24.49], [-1.08, 4.3, 24.49], [-1.08, 4.3, 22.18], [-3.24, 5.38, 22.13], [-3.22, 5.36, 19.92], [-1.07, 4.3, 19.87], [-0.01, 6.45, 29.06], [2.15, 5.37, 29.13], [2.14, 5.37, 26.79], [-0.01, 6.44, 26.83], [-0.0, 6.45, 24.49], [2.15, 5.37, 24.49], [2.15, 5.38, 22.17], [-0.0, 6.44, 22.15], [-0.0, 6.45, 19.94], [2.14, 5.39, 19.88], [-1.08, 9.67, 29.06], [1.07, 8.59, 29.13], [1.07, 8.6, 26.79], [-1.08, 9.67, 26.83], [-1.08, 9.67, 24.49], [1.07, 8.6, 24.49], [1.07, 8.6, 22.18], [-1.08, 9.67, 22.13], [-1.03, 9.68, 19.93], [1.06, 8.59, 19.87], [-2.15, 2.15, 29.06], [-0.0, 1.07, 29.13], [-0.0, 1.08, 26.79], [-2.15, 2.15, 26.83], [-2.15, 2.15, 24.49], [-0.0, 1.08, 24.49], [-0.0, 1.07, 22.17], [-2.15, 2.15, 22.14], [-2.15, 2.15, 19.9], [-0.01, 1.06, 19.84], [1.07, 3.22, 29.06], [-5.37, 6.44, 29.13], [-5.37, 6.45, 26.79], [1.07, 3.22, 26.83], [1.07, 3.22, 24.49], [-5.37, 6.45, 24.49], [-5.38, 6.44, 22.15], [1.07, 3.22, 22.13], [1.02, 3.22, 19.93], [-5.4, 6.46, 19.79], [3.22, 7.52, 29.06], [-3.22, 10.74, 29.13], [-3.23, 10.74, 26.79], [3.22, 7.52, 26.83], [3.22, 7.52, 24.49], [-3.22, 10.74, 24.49], [-3.22, 10.75, 22.15], [3.23, 7.51, 22.13], [3.21, 7.54, 19.92], [-3.2, 10.73, 19.78]], "relaxed_positions_A": [[-2.15, 4.3, 6.71], [-4.3, 6.45, 7.15], [-2.15, 6.45, 8.55], [-4.3, 4.3, 8.45], [-4.3, 6.45, 10.05], [-2.15, 4.3, 9.97], [-4.3, 4.3, 11.48], [-2.15, 6.45, 11.49], [-2.21, 4.36, 12.97], [-4.26, 6.41, 12.99], [-2.05, 6.56, 14.49], [-4.42, 4.21, 14.56], [-3.91, 6.22, 16.2], [-2.25, 4.24, 15.81], [-4.3, 3.59, 17.88], [-2.07, 7.39, 18.0], [-2.15, 8.6, 6.71], [-4.3, 10.74, 7.15], [-2.15, 10.74, 8.55], [-4.3, 8.59, 8.45], [-4.3, 10.74, 10.05], [-2.15, 8.59, 9.97], [-4.3, 8.59, 11.48], [-2.15, 10.74, 11.49], [-2.12, 8.68, 13.04], [-4.34, 10.77, 12.99], [-2.37, 10.88, 14.64], [-4.3, 8.59, 14.49], [-4.69, 10.97, 16.2], [-2.04, 8.73, 16.02], [-4.3, 8.6, 17.03], [-2.71, 10.73, 17.87], [-6.45, 4.3, 6.71], [-0.01, 2.15, 7.15], [-6.45, 6.45, 8.55], [-0.0, 0.0, 8.45], [-0.0, 2.15, 10.05], [-6.44, 4.3, 9.97], [-8.59, 4.3, 11.48], [-6.45, 6.45, 11.49], [-6.44, 4.3, 12.95], [0.07, 2.16, 13.0], [-6.23, 6.31, 14.64], [-8.47, 4.39, 14.55], [0.18, 2.35, 15.98], [-6.45, 4.3, 16.4], [0.0, 0.71, 17.88], [-5.89, 6.47, 17.87], [2.15, 4.3, 6.71], [-0.01, 6.45, 7.15], [2.15, 6.45, 8.55], [-0.0, 4.3, 8.45], [-0.0, 6.45, 10.05], [2.15, 4.3, 9.97], [0.0, 4.3, 11.48], [2.15, 6.45, 11.49], [-6.47, 8.51, 13.04], [0.0, 6.45, 12.93], [2.05, 6.33, 14.5], [-0.07, 4.38, 14.47], [-0.0, 6.45, 16.3], [2.04, 4.16, 16.02], [-0.86, 4.4, 17.92], [2.07, 5.5, 18.0], [2.15, 8.6, 6.71], [-0.01, 10.74, 7.15], [-2.15, 2.15, 8.55], [-0.0, 8.59, 8.45], [-4.3, 2.15, 10.05], [2.15, 8.59, 9.97], [0.0, 8.59, 11.48], [-2.15, 2.15, 11.49], [2.21, 8.53, 12.97], [-0.07, 10.73, 13.0], [-2.15, 2.15, 14.3], [0.07, 8.51, 14.47], [-0.18, 10.53, 15.98], [2.25, 8.65, 15.81], [0.86, 8.49, 17.92], [-2.15, 2.15, 17.07], [-4.3, 8.6, 29.15], [-2.15, 7.52, 29.22], [-2.15, 7.52, 26.89], [-4.3, 8.59, 26.92], [-4.3, 8.6, 24.58], [-2.15, 7.52, 24.58], [-2.16, 7.52, 22.27], [-4.3, 8.6, 22.2], [-4.3, 8.6, 19.99], [-2.14, 7.5, 19.98], [-6.45, 4.3, 29.15], [-4.3, 3.22, 29.22], [-4.3, 3.23, 26.89], [-6.45, 4.3, 26.92], [-6.45, 4.3, 24.58], [-4.3, 3.23, 24.58], [-4.3, 3.23, 22.27], [-6.45, 4.3, 22.22], [-6.45, 4.3, 19.98], [-4.28, 3.26, 19.94], [-3.23, 5.37, 29.15], [-1.08, 4.3, 29.22], [-1.08, 4.3, 26.89], [-3.23, 5.37, 26.92], [-3.22, 5.37, 24.58], [-1.08, 4.3, 24.58], [-1.08, 4.29, 22.28], [-3.23, 5.38, 22.21], [-3.22, 5.36, 20.01], [-1.07, 4.3, 19.97], [-0.01, 6.45, 29.15], [2.15, 5.37, 29.22], [2.14, 5.38, 26.89], [-0.0, 6.45, 26.92], [-0.0, 6.45, 24.58], [2.15, 5.37, 24.58], [2.15, 5.37, 22.27], [-0.0, 6.45, 22.24], [-0.0, 6.45, 20.05], [2.14, 5.39, 19.98], [-1.08, 9.67, 29.15], [1.07, 8.59, 29.22], [1.07, 8.6, 26.89], [-1.08, 9.67, 26.92], [-1.08, 9.67, 24.58], [1.07, 8.6, 24.58], [1.08, 8.6, 22.28], [-1.07, 9.68, 22.22], [-1.04, 9.67, 20.02], [1.06, 8.6, 19.97], [-2.15, 2.15, 29.15], [-0.0, 1.07, 29.22], [-0.0, 1.08, 26.89], [-2.15, 2.15, 26.92], [-2.15, 2.15, 24.58], [-0.0, 1.08, 24.58], [-0.0, 1.07, 22.27], [-2.15, 2.15, 22.23], [-2.15, 2.15, 19.98], [-0.02, 1.05, 19.94], [1.07, 3.22, 29.15], [-5.37, 6.44, 29.22], [-5.37, 6.45, 26.89], [1.07, 3.22, 26.92], [1.07, 3.23, 24.58], [-5.37, 6.45, 24.58], [-5.38, 6.44, 22.25], [1.07, 3.22, 22.22], [1.03, 3.23, 20.02], [-5.41, 6.45, 19.9], [3.22, 7.52, 29.15], [-3.22, 10.74, 29.22], [-3.23, 10.75, 26.89], [3.22, 7.52, 26.92], [3.22, 7.52, 24.58], [-3.22, 10.74, 24.58], [-3.21, 10.75, 22.25], [3.22, 7.52, 22.21], [3.21, 7.53, 20.01], [-3.19, 10.74, 19.9]], "largest_force_eV_per_A": 0.022}, "run_times": ["structure search with the learned potential PET-MAD and D3 (160 atoms): 153 s on 16 vCPUs (AMD EPYC).", "r²SCAN+rVV10 relaxation of a slab in our DFT code, 3 runs (80 to 160 atoms): 55 to 303 s each on 16 vCPUs (AMD EPYC, Intel Xeon).", "r²SCAN+rVV10 single point of a slab in our DFT code, 3 runs (80 to 160 atoms): 57 to 352 s each on 16 vCPUs (Intel Xeon)."]}